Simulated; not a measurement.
{"material": "amorphous Nb₀.₈Ga₀.₂O₂.₃ on Si", "family": "amorphous insulators on silicon, germanium and other cubic channels", "design": {"channel": "Si", "host": "Nb", "guest": "Ga", "share": 0.2, "nitrogen": 0}, "what": "one periodic stack of amorphous Nb₀.₈Ga₀.₂O₂.₃ and Si(001), with two interfaces", "formula": "Ga7Nb27O94Si88", "method": "A stack is periodic, with two abrupt interfaces on Si(001), and has no native oxide, interlayer, hydrogen or fixed charge. The insulator has just enough extra anions to take the electrons of the faces' cut bonds. The insulator was melted and quenched between the faces by the learned potential PET-MAD, with every mass set to 25 u, under restraints that keep the channel whole, its back bonds free of anions, the anions apart and the film unpolarised. Then r²SCAN relaxed it for up to about eight steps at one k-point, with the channel's inner planes held, and lined up the two sides by the potentials at their atoms. The insulator's edges are medians over 6 cells of the glass alone, which PET-MAD quenched and r²SCAN relaxed. They are from PBE0 with 1/ε∞ of exact exchange, in one snapshot of PET-MAD's zero-point and 300 K vibrations. The channel's edges are HSE06's at r²SCAN's lattice, with the valence edge raised as spin–orbit coupling raises r²SCAN's. The code is our DFT code, but for the channel's lattice and spin–orbit shift and the glass's ε∞, which are VASP's.", "check_against_measurements": {"summary": "This method failed its check, against internal photoemission from one group on 12 channels and photoemission from seven groups on silicon. Between channels, a change in the insulator's conduction edge over the channel's valence edge was 0.68 eV off (root mean square), where 0.5 was allowed and predicting no change gives 0.70. A change of insulator was 0.69 eV off for electrons, against 0.64, and 0.87 for holes, against 0.92. Without silica, both were about twice as far off as predicting no change. Against internal photoemission, the conduction edges of insulators other than silica lay 0.5 eV too low on silicon, on average, and 0.5 eV too high on germanium. Barriers for holes were 0.7 eV too high on average, and Al₂O₃'s and HfO₂'s on silicon 0.9 to 2.3 eV too high. Nine of the alloy channels weren't compared, SiGe among them. The channel's gap, which the barrier for electrons subtracts, is unchecked, as are the density, the permittivity and the bonds.", "properties": {}}, "caveats": ["The potential feels no long-range field, and it sets where the ions near the interface end up, and so the interface's dipole. Melting eight pairs again in r²SCAN moved their mean barriers by up to 0.7 eV, and the standard errors leave that out.", "A stack has a gap if r²SCAN gives it over 0.3 eV at its one k-point. The others are averaged in, and the mean is unsound if they are the majority.", "By our own rule, a cell is partly crystallised if its cations' strongest Bragg peak is over half a perfect crystal's. Glassy ones have 0.15 to 0.4 of it, and some lie between.", "The hybrid's gaps of these glasses can miss those of real films by about 2 eV either way. Silica's is 9.9 eV against a measured 8.9 (Afanas'ev and Stesmans, 2000)."], "this_stack": {"electron_barrier_ev": 0.105, "hole_barrier_ev": 4.375, "r2scan_gap_at_one_k_point_ev": 0.058}, "mean_of_all_stacks": {"electron_barrier_ev": 0.41, "hole_barrier_ev": 4.07, "percent_with_a_gap": 50.0}, "partly_crystallised": false, "strongest_bragg_peak_of_the_cations": 0.323, "mean_atom_of_the_channel_faces": {"bonds_to_insulator_anions": 2.0, "bonds_to_insulator_cations": 0.0, "bonds_along_the_face": 0.0, "share_with_under_four_bonds": 0.0}, "largest_force_left_ev_angstrom": 0.429, "quench_ps": 14.1, "structure_from_learned_potential": {"lattice_angstrom": [[10.88, 0.0, 0.0], [0.0, 10.88, 0.0], [0.0, 0.0, 35.527]], "sites_fractional": [["Si", 0.9708, 0.981, 0.3867], ["Si", 0.2592, 0.2831, 0.3881], ["Si", 0.0097, 0.5305, 0.3836], ["Si", 0.2223, 0.7248, 0.3832], ["Si", 0.5316, 0.0244, 0.3817], ["Si", 0.7212, 0.2406, 0.3834], ["Si", 0.4837, 0.4701, 0.3849], ["Si", 0.7768, 0.7634, 0.3836], ["Si", 0.1211, 0.3819, 0.3468], ["Si", 0.3689, 0.1293, 0.3493], ["Si", 0.1196, 0.8775, 0.3471], ["Si", 0.3761, 0.6214, 0.3477], ["Si", 0.6165, 0.3712, 0.3418], ["Si", 0.8717, 0.1286, 0.3476], ["Si", 0.631, 0.8733, 0.3455], ["Si", 0.878, 0.6312, 0.3414], ["Si", 0.9995, 0.2509, 0.3084], ["Si", 0.2498, 0.0008, 0.3088], ["Si", 0.0036, 0.7547, 0.3051], ["Si", 0.25, 0.5009, 0.3072], ["Si", 0.4926, 0.2444, 0.3059], ["Si", 0.7523, 0.0019, 0.3069], ["Si", 0.4993, 0.7493, 0.3082], ["Si", 0.7486, 0.4996, 0.3065], ["Si", 0.125, 0.125, 0.268], ["Si", 0.375, 0.375, 0.268], ["Si", 0.125, 0.625, 0.268], ["Si", 0.375, 0.875, 0.268], ["Si", 0.625, 0.125, 0.268], ["Si", 0.875, 0.375, 0.268], ["Si", 0.625, 0.625, 0.268], ["Si", 0.875, 0.875, 0.268], ["Si", 0.0, 0.0, 0.2297], ["Si", 0.25, 0.25, 0.2297], ["Si", 0.0, 0.5, 0.2297], ["Si", 0.25, 0.75, 0.2297], ["Si", 0.5, 0.0, 0.2297], ["Si", 0.75, 0.25, 0.2297], ["Si", 0.5, 0.5, 0.2297], ["Si", 0.75, 0.75, 0.2297], ["Si", 0.125, 0.375, 0.1914], ["Si", 0.375, 0.125, 0.1914], ["Si", 0.125, 0.875, 0.1914], ["Si", 0.375, 0.625, 0.1914], ["Si", 0.625, 0.375, 0.1914], ["Si", 0.875, 0.125, 0.1914], ["Si", 0.625, 0.875, 0.1914], ["Si", 0.875, 0.625, 0.1914], ["Si", 0.0, 0.25, 0.1531], ["Si", 0.25, 0.0, 0.1531], ["Si", 0.0, 0.75, 0.1531], ["Si", 0.25, 0.5, 0.1531], ["Si", 0.5, 0.25, 0.1531], ["Si", 0.75, 0.0, 0.1531], ["Si", 0.5, 0.75, 0.1531], ["Si", 0.75, 0.5, 0.1531], ["Si", 0.125, 0.125, 0.1148], ["Si", 0.375, 0.375, 0.1148], ["Si", 0.125, 0.625, 0.1148], ["Si", 0.375, 0.875, 0.1148], ["Si", 0.625, 0.125, 0.1148], ["Si", 0.875, 0.375, 0.1148], ["Si", 0.625, 0.625, 0.1148], ["Si", 0.875, 0.875, 0.1148], ["Si", 0.0007, 0.004, 0.077], ["Si", 0.2492, 0.2485, 0.0758], ["Si", 0.0049, 0.4984, 0.0765], ["Si", 0.2473, 0.75, 0.0773], ["Si", 0.5046, 0.9993, 0.0759], ["Si", 0.7478, 0.2493, 0.0763], ["Si", 0.4991, 0.5016, 0.0773], ["Si", 0.7465, 0.7508, 0.0778], ["Si", 0.1275, 0.374, 0.0362], ["Si", 0.3801, 0.1264, 0.0385], ["Si", 0.1302, 0.8828, 0.0399], ["Si", 0.3687, 0.6212, 0.04], ["Si", 0.6228, 0.3786, 0.0391], ["Si", 0.8745, 0.1244, 0.0382], ["Si", 0.6271, 0.8702, 0.0369], ["Si", 0.8756, 0.6283, 0.0421], ["Si", 0.9723, 0.2749, 0.0007], ["Si", 0.2777, 0.981, 0.0009], ["Si", 0.9857, 0.7708, 0.0065], ["Si", 0.2751, 0.4783, 0.9981], ["Si", 0.4837, 0.272, 0.0003], ["Si", 0.7795, 0.9723, 0.0007], ["Si", 0.4735, 0.7612, 0.0028], ["Si", 0.7684, 0.4893, 0.0041], ["Nb", 0.3008, 0.8136, 0.772], ["O", 0.0654, 0.1407, 0.5026], ["O", 0.7487, 0.5022, 0.4822], ["Nb", 0.6844, 0.343, 0.8758], ["O", 0.7085, 0.3393, 0.6964], ["O", 0.421, 0.4514, 0.5712], ["O", 0.7724, 0.1848, 0.8392], ["O", 0.7523, 0.3237, 0.4195], ["O", 0.3556, 0.9998, 0.7863], ["O", 0.5859, 0.4059, 0.6352], ["O", 0.967, 0.7277, 0.9089], ["O", 0.5942, 0.397, 0.8313], ["Nb", 0.6224, 0.6306, 0.927], ["Nb", 0.0025, 0.0922, 0.7613], ["Nb", 0.7471, 0.5021, 0.4344], ["Nb", 0.4974, 0.0639, 0.7698], ["O", 0.8466, 0.4008, 0.874], ["O", 0.9333, 0.0263, 0.5715], ["O", 0.7768, 0.234, 0.9174], ["Ga", 0.3838, 0.9422, 0.6888], ["Nb", 0.1737, 0.5237, 0.8156], ["O", 0.5497, 0.2094, 0.9641], ["O", 0.4861, 0.6747, 0.8922], ["O", 0.1105, 0.1157, 0.8066], ["O", 0.0732, 0.0134, 0.721], ["O", 0.1968, 0.6186, 0.8842], ["O", 0.6278, 0.1287, 0.3965], ["O", 0.4117, 0.6169, 0.6985], ["O", 0.1849, 0.253, 0.4262], ["O", 0.5109, 0.6803, 0.9659], ["O", 0.2783, 0.7825, 0.4233], ["O", 0.921, 0.5195, 0.738], ["O", 0.4683, 0.7765, 0.7602], ["Nb", 0.4542, 0.3871, 0.8028], ["O", 0.5023, 0.2332, 0.7754], ["O", 0.7389, 0.6804, 0.419], ["O", 0.2819, 0.6891, 0.5478], ["O", 0.3242, 0.2736, 0.8209], ["O", 0.8711, 0.8729, 0.3969], ["Nb", 0.2904, 0.855, 0.5431], ["O", 0.0168, 0.035, 0.4261], ["O", 0.0261, 0.2001, 0.8788], ["O", 0.005, 0.2365, 0.9578], ["O", 0.3754, 0.8694, 0.9919], ["O", 0.129, 0.3891, 0.8462], ["O", 0.1062, 0.8681, 0.7834], ["O", 0.3201, 0.4149, 0.6485], ["Nb", 0.0747, 0.8618, 0.6884], ["O", 0.4907, 0.9544, 0.4216], ["O", 0.4879, 0.4907, 0.7633], ["Nb", 0.0906, 0.605, 0.9286], ["O", 0.275, 0.0187, 0.6554], ["Nb", 0.0799, 0.0502, 0.5466], ["O", 0.1542, 0.9155, 0.5159], ["O", 0.0539, 0.6914, 0.9743], ["O", 0.7264, 0.0273, 0.962], ["O", 0.5747, 0.2038, 0.8846], ["O", 0.8899, 0.9979, 0.7924], ["Nb", 0.8293, 0.2191, 0.6875], ["O", 0.1571, 0.4922, 0.6961], ["O", 0.3728, 0.3769, 0.3984], ["O", 0.2823, 0.8486, 0.9069], ["O", 0.9249, 0.4983, 0.4192], ["Nb", 0.9729, 0.7981, 0.8063], ["O", 0.3808, 0.3753, 0.988], ["O", 0.0052, 0.4643, 0.9252], ["Nb", 0.4355, 0.3617, 0.6152], ["O", 0.8449, 0.1192, 0.7288], ["O", 0.402, 0.9552, 0.5754], ["Nb", 0.3586, 0.905, 0.4506], ["O", 0.4798, 0.0046, 0.9234], ["Ga", 0.8398, 0.6662, 0.7325], ["Nb", 0.6911, 0.5024, 0.6705], ["O", 0.7314, 0.6671, 0.8787], ["O", 0.8896, 0.8743, 0.9903], ["O", 0.5295, 0.7305, 0.5756], ["O", 0.9487, 0.7744, 0.7095], ["O", 0.0184, 0.2597, 0.7558], ["O", 0.868, 0.3818, 0.9948], ["O", 0.6301, 0.654, 0.6456], ["Nb", 0.2974, 0.0559, 0.6049], ["O", 0.7153, 0.7822, 0.9389], ["O", 0.2254, 0.5362, 0.9587], ["O", 0.9746, 0.3089, 0.6865], ["O", 0.7219, 0.5501, 0.9652], ["O", 0.1201, 0.6252, 0.3973], ["O", 0.2661, 0.8683, 0.7195], ["Nb", 0.0446, 0.4139, 0.7266], ["O", 0.8156, 0.1263, 0.6441], ["O", 0.7359, 0.8862, 0.6151], ["O", 0.725, 0.9722, 0.8846], ["O", 0.8966, 0.8756, 0.8497], ["Ga", 0.31, 0.0129, 0.9171], ["O", 0.4842, 0.8695, 0.654], ["Nb", 0.9383, 0.2965, 0.9099], ["O", 0.4147, 0.1907, 0.609], ["Ga", 0.4059, 0.6168, 0.5748], ["O", 0.8399, 0.5169, 0.6565], ["O", 0.3446, 0.6398, 0.6225], ["O", 0.4898, 0.0312, 0.7186], ["Ga", 0.519, 0.6341, 0.7385], ["O", 0.6259, 0.9991, 0.8026], ["O", 0.8419, 0.74, 0.7784], ["Nb", 0.5923, 0.7955, 0.6205], ["Nb", 0.2813, 0.5906, 0.6678], ["O", 0.2601, 0.1157, 0.8798], ["O", 0.6141, 0.4602, 0.9068], ["O", 0.2651, 0.0375, 0.4552], ["Nb", 0.7667, 0.025, 0.8328], ["O", 0.2352, 0.0418, 0.9618], ["O", 0.6812, 0.6133, 0.7189], ["O", 0.1795, 0.9291, 0.5836], ["O", 0.1787, 0.1563, 0.5779], ["Ga", 0.8683, 0.9894, 0.6183], ["Nb", 0.8157, 0.7975, 0.8961], ["Nb", 0.1812, 0.2108, 0.8439], ["O", 0.3446, 0.5142, 0.8272], ["Ga", 0.1184, 0.1298, 0.453], ["O", 0.5674, 0.5052, 0.4204], ["Nb", 0.6155, 0.1012, 0.9259], ["Nb", 0.3335, 0.7275, 0.8756], ["O", 0.1502, 0.4414, 0.7715], ["O", 0.9971, 0.9286, 0.6478], ["O", 0.1675, 0.7272, 0.669], ["O", 0.2394, 0.6615, 0.775], ["O", 0.4017, 0.8629, 0.4998], ["O", 0.0455, 0.6516, 0.8232], ["O", 0.3309, 0.7987, 0.8293]]}, "structure_after_r2scan": {"lattice_angstrom": [[10.88, 0.0, 0.0], [0.0, 10.88, 0.0], [0.0, 0.0, 35.527]], "sites_fractional": [["Si", 0.9753, 0.9786, 0.385], ["Si", 0.262, 0.2813, 0.3863], ["Si", 0.0108, 0.5301, 0.3822], ["Si", 0.2242, 0.7244, 0.3819], ["Si", 0.5332, 0.0232, 0.379], ["Si", 0.7219, 0.2401, 0.382], ["Si", 0.4849, 0.4697, 0.383], ["Si", 0.7786, 0.7636, 0.3818], ["Si", 0.1217, 0.3808, 0.3463], ["Si", 0.3691, 0.1277, 0.3485], ["Si", 0.1219, 0.8762, 0.346], ["Si", 0.3778, 0.622, 0.3471], ["Si", 0.6179, 0.3709, 0.3407], ["Si", 0.8744, 0.1288, 0.3475], ["Si", 0.6328, 0.8722, 0.3441], ["Si", 0.8789, 0.6304, 0.3404], ["Si", 0.0004, 0.2507, 0.3078], ["Si", 0.2501, 0.0004, 0.3079], ["Si", 0.0041, 0.7544, 0.3046], ["Si", 0.2502, 0.501, 0.307], ["Si", 0.4929, 0.244, 0.3054], ["Si", 0.7542, 0.003, 0.3065], ["Si", 0.4996, 0.7493, 0.3074], ["Si", 0.7492, 0.4997, 0.3058], ["Si", 0.125, 0.125, 0.268], ["Si", 0.375, 0.375, 0.268], ["Si", 0.125, 0.625, 0.268], ["Si", 0.375, 0.875, 0.268], ["Si", 0.625, 0.125, 0.268], ["Si", 0.875, 0.375, 0.268], ["Si", 0.625, 0.625, 0.268], ["Si", 0.875, 0.875, 0.268], ["Si", 0.0, 0.0, 0.2297], ["Si", 0.25, 0.25, 0.2297], ["Si", 0.0, 0.5, 0.2297], ["Si", 0.25, 0.75, 0.2297], ["Si", 0.5, 0.0, 0.2297], ["Si", 0.75, 0.25, 0.2297], ["Si", 0.5, 0.5, 0.2297], ["Si", 0.75, 0.75, 0.2297], ["Si", 0.125, 0.375, 0.1914], ["Si", 0.375, 0.125, 0.1914], ["Si", 0.125, 0.875, 0.1914], ["Si", 0.375, 0.625, 0.1914], ["Si", 0.625, 0.375, 0.1914], ["Si", 0.875, 0.125, 0.1914], ["Si", 0.625, 0.875, 0.1914], ["Si", 0.875, 0.625, 0.1914], ["Si", 0.0, 0.25, 0.1531], ["Si", 0.25, 0.0, 0.1531], ["Si", 0.0, 0.75, 0.1531], ["Si", 0.25, 0.5, 0.1531], ["Si", 0.5, 0.25, 0.1531], ["Si", 0.75, 0.0, 0.1531], ["Si", 0.5, 0.75, 0.1531], ["Si", 0.75, 0.5, 0.1531], ["Si", 0.125, 0.125, 0.1148], ["Si", 0.375, 0.375, 0.1148], ["Si", 0.125, 0.625, 0.1148], ["Si", 0.375, 0.875, 0.1148], ["Si", 0.625, 0.125, 0.1148], ["Si", 0.875, 0.375, 0.1148], ["Si", 0.625, 0.625, 0.1148], ["Si", 0.875, 0.875, 0.1148], ["Si", 0.0012, 0.0029, 0.0765], ["Si", 0.2492, 0.2482, 0.0754], ["Si", 0.0037, 0.4989, 0.0761], ["Si", 0.2478, 0.7495, 0.0769], ["Si", 0.5046, 0.9988, 0.0754], ["Si", 0.7488, 0.2483, 0.0761], ["Si", 0.4997, 0.5012, 0.0771], ["Si", 0.747, 0.7496, 0.077], ["Si", 0.1261, 0.3736, 0.0354], ["Si", 0.3781, 0.124, 0.0373], ["Si", 0.1293, 0.8802, 0.0387], ["Si", 0.3695, 0.6207, 0.0391], ["Si", 0.6234, 0.3772, 0.0387], ["Si", 0.8739, 0.1229, 0.037], ["Si", 0.627, 0.8694, 0.0356], ["Si", 0.8745, 0.6267, 0.0402], ["Si", 0.9714, 0.274, 0.9999], ["Si", 0.2761, 0.978, 0.9995], ["Si", 0.9849, 0.7693, 0.0049], ["Si", 0.2753, 0.477, 0.9981], ["Si", 0.4816, 0.2728, 0.0008], ["Si", 0.7799, 0.97, 0.9993], ["Si", 0.4728, 0.761, 0.0015], ["Si", 0.7678, 0.4852, 0.0027], ["Nb", 0.3149, 0.7935, 0.7659], ["O", 0.0916, 0.1117, 0.5019], ["O", 0.7478, 0.503, 0.4808], ["Nb", 0.6863, 0.3391, 0.8741], ["O", 0.7326, 0.3204, 0.6851], ["O", 0.4487, 0.4251, 0.566], ["O", 0.7868, 0.1693, 0.8353], ["O", 0.7531, 0.3231, 0.418], ["O", 0.3626, 0.9811, 0.7799], ["O", 0.6612, 0.3911, 0.6176], ["O", 0.9723, 0.7203, 0.9049], ["O", 0.5959, 0.3808, 0.8273], ["Nb", 0.6227, 0.6292, 0.9262], ["Nb", 0.0252, 0.0535, 0.7571], ["Nb", 0.7479, 0.5019, 0.4329], ["Nb", 0.5056, 0.0504, 0.7663], ["O", 0.8481, 0.3941, 0.8715], ["O", 0.9797, 0.9911, 0.5703], ["O", 0.7774, 0.2327, 0.9162], ["Ga", 0.4044, 0.9259, 0.685], ["Nb", 0.1808, 0.5133, 0.8118], ["O", 0.5479, 0.2151, 0.9628], ["O", 0.4878, 0.6725, 0.8892], ["O", 0.1079, 0.1043, 0.8066], ["O", 0.0666, 0.974, 0.7121], ["O", 0.2049, 0.613, 0.883], ["O", 0.6272, 0.1282, 0.3943], ["O", 0.4385, 0.6035, 0.6886], ["O", 0.1889, 0.2496, 0.4246], ["O", 0.5095, 0.6822, 0.9635], ["O", 0.2822, 0.7812, 0.4219], ["O", 0.943, 0.4726, 0.7326], ["O", 0.4775, 0.7479, 0.7538], ["Nb", 0.4571, 0.3722, 0.7986], ["O", 0.5003, 0.2198, 0.7703], ["O", 0.7407, 0.6801, 0.4172], ["O", 0.298, 0.668, 0.5386], ["O", 0.3246, 0.2661, 0.8176], ["O", 0.8736, 0.8726, 0.3949], ["Nb", 0.3496, 0.8287, 0.542], ["O", 0.028, 0.0279, 0.4244], ["O", 0.0314, 0.2017, 0.8781], ["O", 0.0062, 0.232, 0.9567], ["O", 0.3744, 0.8674, 0.9887], ["O", 0.1314, 0.384, 0.8423], ["O", 0.106, 0.8708, 0.7761], ["O", 0.4126, 0.3935, 0.6473], ["Nb", 0.0846, 0.8185, 0.685], ["O", 0.4958, 0.9446, 0.4179], ["O", 0.4909, 0.4717, 0.7578], ["Nb", 0.0957, 0.6018, 0.9275], ["O", 0.3169, 0.0208, 0.6511], ["Nb", 0.1247, 0.0213, 0.5443], ["O", 0.2124, 0.8986, 0.5144], ["O", 0.0518, 0.6917, 0.9714], ["O", 0.7275, 0.0246, 0.9597], ["O", 0.5834, 0.1945, 0.8813], ["O", 0.8957, 0.9764, 0.7871], ["Nb", 0.8511, 0.1933, 0.6827], ["O", 0.2011, 0.4263, 0.6897], ["O", 0.3747, 0.3758, 0.3963], ["O", 0.2865, 0.8524, 0.8996], ["O", 0.9262, 0.4974, 0.4178], ["Nb", 0.9777, 0.787, 0.801], ["O", 0.3803, 0.3747, 0.9863], ["O", 0.0095, 0.4605, 0.9225], ["Nb", 0.5011, 0.3394, 0.608], ["O", 0.8722, 0.1204, 0.7293], ["O", 0.4604, 0.9413, 0.5732], ["Nb", 0.3705, 0.8975, 0.4494], ["O", 0.4813, 0.0071, 0.9223], ["Ga", 0.8597, 0.6185, 0.7298], ["Nb", 0.7224, 0.4868, 0.6614], ["O", 0.733, 0.6596, 0.8767], ["O", 0.8899, 0.8729, 0.9875], ["O", 0.5005, 0.7113, 0.5736], ["O", 0.9584, 0.7319, 0.7052], ["O", 0.0887, 0.2109, 0.7425], ["O", 0.8674, 0.38, 0.9904], ["O", 0.6485, 0.6359, 0.6357], ["Nb", 0.3475, 0.0412, 0.6005], ["O", 0.7186, 0.776, 0.9369], ["O", 0.2264, 0.5339, 0.958], ["O", 0.9915, 0.2834, 0.679], ["O", 0.7166, 0.5421, 0.963], ["O", 0.1216, 0.6248, 0.3955], ["O", 0.2806, 0.8538, 0.7133], ["Nb", 0.0763, 0.3718, 0.7221], ["O", 0.8466, 0.0819, 0.6431], ["O", 0.7465, 0.8647, 0.6053], ["O", 0.7348, 0.9576, 0.8801], ["O", 0.8984, 0.8549, 0.8442], ["Ga", 0.3122, 0.0108, 0.9162], ["O", 0.5034, 0.8472, 0.6501], ["Nb", 0.9411, 0.294, 0.9099], ["O", 0.4714, 0.1706, 0.6026], ["Ga", 0.3901, 0.5784, 0.5706], ["O", 0.8739, 0.518, 0.6545], ["O", 0.3024, 0.5794, 0.6141], ["O", 0.5124, 0.01, 0.7156], ["Ga", 0.5352, 0.6076, 0.7312], ["O", 0.6321, 0.988, 0.7988], ["O", 0.8582, 0.7074, 0.7736], ["Nb", 0.6, 0.7791, 0.6131], ["Nb", 0.2998, 0.5494, 0.6647], ["O", 0.2644, 0.1118, 0.8776], ["O", 0.6123, 0.456, 0.903], ["O", 0.2839, 0.0353, 0.4529], ["Nb", 0.7749, 0.0109, 0.8293], ["O", 0.2315, 0.0357, 0.9597], ["O", 0.6987, 0.5828, 0.7128], ["O", 0.2378, 0.9053, 0.582], ["O", 0.2274, 0.1336, 0.5723], ["Ga", 0.8922, 0.95, 0.6132], ["Nb", 0.8195, 0.7888, 0.8936], ["Nb", 0.1817, 0.2026, 0.8422], ["O", 0.3501, 0.5074, 0.8219], ["Ga", 0.1338, 0.1194, 0.4507], ["O", 0.5686, 0.5052, 0.4185], ["Nb", 0.6146, 0.1067, 0.9269], ["Nb", 0.3368, 0.7229, 0.8718], ["O", 0.1624, 0.4265, 0.7678], ["O", 0.015, 0.8691, 0.6411], ["O", 0.1861, 0.6794, 0.6728], ["O", 0.2347, 0.6514, 0.7656], ["O", 0.4408, 0.8505, 0.4964], ["O", 0.0629, 0.6497, 0.8191], ["O", 0.3333, 0.7774, 0.8226]]}, "definitions": "The barrier for holes is the channel's valence edge less the insulator's, and that for electrons is the insulator's conduction edge less the channel's. By our own rule, the glass's valence edge passes over one filled level for every 20 anions, which in oxides usually puts it 0.2 to 0.7 eV under the highest, and with nitrogen can put it further. Its conduction edge passes over up to as many empty levels that are spread over fewer than ten atoms.", "run_times": ["r²SCAN and HSE06 on the channel's crystal in our DFT code (8 atoms): 26 s on 16 vCPUs (Intel Xeon).", "melt, quench and vibrations of the glass with PET-MAD, 6 runs (99 atoms): 1,712 to 1,786 s each on 4 vCPUs (AMD EPYC).", "r²SCAN relaxation of the glass in our DFT code, 6 runs (99 atoms): 192 to 906 s each on 16 vCPUs (AMD EPYC, Intel Xeon).", "levels of the glass in our DFT code, once with HSE06 and twice with dielectric-dependent PBE0, 6 runs (99 atoms): 352 to 685 s each on 16 vCPUs (AMD EPYC, Intel Xeon).", "melt and quench of the insulator on the channel with PET-MAD, 10 runs (216 atoms): 612 to 1,655 s each on 16 vCPUs (AMD EPYC, Intel Xeon).", "r²SCAN relaxation of the stack in our DFT code, 10 runs (216 atoms): 164 to 648 s each on 16 vCPUs (AMD EPYC, Intel Xeon)."]}